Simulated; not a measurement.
{"formula": "CaMgAg", "space_group": "P-62m", "property": "plasma frequency and Fermi velocity", "method": {"name": "r²SCAN", "program": "The DFT code and BoltzTraP2 26.3.1", "known_error": "In our tests on 28 metals, its plasma frequencies missed the measured ones by 13% in the median and were mostly too high, most of all in the magnets Fe and FeSn, at 1.7 and 2.6 times the measured."}, "notes": ["BoltzTraP2 interpolated the bands from 3420 irreducible k-points. The sums over the Fermi surface are at 300 K, without spin–orbit coupling. The plasma frequency is Drude's, unscreened. All electrons are taken to have one mean free path λ, which isn't calculated. Correlations that make electrons heavier are left out."], "caution": "The crystal's structure or ground state is in some doubt; see the notes after the results.", "structure": {"cell": {"a": 7.651, "c": 4.414}, "sites": [["Ca", "3f", 0.4118, 0, 0], ["Mg", "3g", 0.7574, 0, 0.5], ["Ag", "1a", 0, 0, 0], ["Ag", "2d", "1/3", "2/3", 0.5]], "relaxed_in": "r²SCAN", "starting_structure": "a calculated one from the Open Quantum Materials Database"}, "values": {"plasma_frequency_eV": 4.69, "rms_fermi_velocity_1e5_m_per_s": 6.45, "resistivity_times_mean_free_path_1e-16_ohm_m2": 15.3, "lowest_plasma_frequency_eV": 4.51, "highest_plasma_frequency_eV": 5.05, "resistivity_times_mean_free_path_along_best_axis_1e-16_ohm_m2": 13.6, "resistivity_times_mean_free_path_along_worst_axis_1e-16_ohm_m2": 16.4}, "ground_state": {"method": "r²SCAN", "program": "dft", "energy_above_hull_meV_per_atom": 9, "magnetic_order": "none"}, "notes_on_the_results": {"notes": ["The plasma frequency is 4.51 eV in the ab plane and 5.05 along c, with a root mean square of 4.69. On their own k-mesh, these sums have 0.50 states per eV and atom at the Fermi level.", "The resistivity times λ is 16.4 × 10⁻¹⁶ Ω m² in the ab plane and 13.6 along c, with a harmonic mean of 15.3.", "The remaining notes are on the crystal's structure and ground state.", "The crystal lies 9 meV per atom above another structure of this formula, one from OQMD in space group Pnma."]}, "run_times": {"this_property": ["r²SCAN single point with band energies (9 atoms, 225 k-points, bands at 42 k-points): 26 s on 4 vCPUs (Intel Xeon).", "r²SCAN single point with band energies, 12 runs (9 atoms, 225 k-points): from 11 s (bands at 96 k-points) to 45 s (bands at 1,140 k-points) on 16 vCPUs, summing to 4.7 min.", "BoltzTraP2, band interpolation and Boltzmann transport, 5 runs (9 atoms, 7 bands): from 7 s (42 irreducible k-points) to 20 s (1,281 irreducible k-points) on 4 vCPUs (AMD EPYC), summing to 62 s.", "BoltzTraP2, band interpolation and Boltzmann transport (9 atoms, 7 bands, 3,420 irreducible k-points): 85 s on 32 vCPUs (AMD EPYC).", "Together these used 2.1 vCPU-hours."]}}